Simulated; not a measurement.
{"formula": "Ba2PdAu2", "space_group": "C2/m", "property": "relaxed structure and formation energy", "method": {"name": "r²SCAN", "program": "dft", "known_error": "On alloys and other crystals with few anions or none in our tests, it missed measured formation enthalpies by 0.05 eV per atom and volumes by 1.5% on average. Its competing phases and elements may have used any of our builds. Put on one zero, their energies agreed within 0.13 meV per atom in nine of ten, but about one magnetic run in fifty ended in another state."}, "notes": ["A learned potential took the relaxation's first steps, and DFT finished it. No distortion of lower symmetry was looked for, except any that an order of spins or orbitals brings, so the crystal may be unstable against one.", "The values with spin–orbit coupling rest on a further run, with no atom moved. All the others leave it out.", "The hull is built from a list of measured and predicted phases of these elements, in the same method. Most of those were relaxed by a learned potential and then loosely by DFT, which in a few left the potential's cell as it was.", "In our tests the cohesive energies of 22 transition metals missed by 0.4 eV per atom on average, and a compound carries its elements' errors in proportion.", "The states at the Fermi level are averaged over about 0.1 eV.", "A label such as Ba1 counts that element's sites, in the structure's order.", "The formation energy is relative to bcc Ba, fcc Pd (ferromagnetic in r²SCAN, unlike the real metal; the moments lower that metal by about 10 meV per Pd atom) and fcc Au.", "Our list of phases has no other structure of this formula, so none was compared."], "structure": {"cell": {"a": 11.91, "b": 4.566, "c": 12.419, "beta": 117.43}, "sites": [["Ba", "4i", 0.0856, 0, 0.3884], ["Ba", "4i", 0.3059, 0, 0.8648], ["Pd", "4i", 0.4231, 0, 0.1911], ["Au", "4i", 0.0419, 0, 0.9121], ["Au", "4i", 0.3697, 0, 0.3846]], "relaxed_in": "r²SCAN", "before_relaxation": {"source": "a calculated one from the Alexandria database", "space_group": "C2/m", "cell": {"a": 12.046, "b": 4.613, "c": 12.549, "beta": 117.55}, "sites": [["Ba", "4i", 0.0856, 0, 0.3891], ["Ba", "4i", 0.3055, 0, 0.8653], ["Pd", "4i", 0.4235, 0, 0.1912], ["Au", "4i", 0.0401, 0, 0.9111], ["Au", "4i", 0.3686, 0, 0.3841]]}}, "values": {"formation_energy_eV_per_atom": -0.745, "energy_above_hull_meV_per_atom": 10, "cohesive_energy_eV_per_atom": 3.75, "band_gap_eV": 0.0, "states_at_fermi_level_per_eV_per_atom": 0.47, "unenhanced_sommerfeld_coefficient_mJ_per_K2_per_mol_of_atoms": 1.1, "density_g_per_cm3": 8.59, "volume_Å3_per_atom": 29.97, "magnetic_order": "none", "formation_energy_with_spin_orbit_eV_per_atom": -0.737, "band_gap_with_spin_orbit_eV": 0.0, "states_at_fermi_level_with_spin_orbit_per_eV_per_atom": 0.47, "dimensions_of_bonding": 3, "is_polar": false, "nearest_neighbours_Å": {"Pd–Au": 2.74, "Ba–Pd": 3.25}, "neighbours": {"Ba1": "2 Pd at 3.25 Å and 6 Au at 3.32 to 3.47 Å", "Ba2": "4 Pd (2 at 3.37, 1 at 3.60 and 1 at 3.63 Å) and 7 Au (2 at 3.40, 3 at 3.45 and 2 at 3.63 Å)", "Pd": "3 Au (2 at 2.74 and 1 at 2.75 Å) and 6 Ba at 3.25 to 3.63 Å", "Au1": "2 Pd at 2.74 Å, 1 Au at 2.79 Å and 6 Ba (1 at 3.32, 2 at 3.40 and 3 at 3.45 Å)", "Au2": "1 Pd at 2.75 Å, 1 Au at 3.11 Å and 7 Ba at 3.41 to 3.63 Å"}, "lowest_mixture_of_other_formulas": [{"formula": "Ba3Au5", "space_group": "Cmcm", "share_of_atoms": 0.4, "formation_energy_eV_per_atom": -0.81, "structure_is_by_analogy": true}, {"formula": "BaAu", "space_group": "Pnma", "share_of_atoms": 0.3, "formation_energy_eV_per_atom": -0.789, "structure_is_from": "the Materials Project"}, {"formula": "BaPd2", "space_group": "Fd-3m", "share_of_atoms": 0.3, "formation_energy_eV_per_atom": -0.648, "structure_is_from": "the Materials Project"}], "energy_above_that_mixture_meV_per_atom": 10}, "notes_on_the_results": {"notes": ["The relaxed crystal is itself among the listed phases, one from Alexandria.", "No lower state came from starting with parallel spins."]}, "run_times": {"relaxation_and_ground_state": ["The learned potential PET-MAD, first guess at the structure, which DFT may not use (10 atoms): 15 s on 4 vCPUs (Intel Xeon).", "r²SCAN single point, 2 runs (10 atoms): 17 s (120 k-points, light settings) and 22 s (40 k-points, spin-polarised) on 4 vCPUs (AMD EPYC).", "r²SCAN single point, 3 runs (10 atoms): from 9 s (120 k-points, spin-polarised, light settings) to 16 s (384 k-points) on 16 vCPUs (AMD EPYC), summing to 35 s.", "r²SCAN relaxation (10 atoms, 128 k-points, 5 steps): 17 s on 16 vCPUs (AMD EPYC).", "r²SCAN single point with band energies (10 atoms, 196 k-points, bands at 253 k-points): 25 s on 16 vCPUs (AMD EPYC).", "r²SCAN single point with density of states (10 atoms, 100 k-points, 800-point k-mesh for the density of states): 21 s on 16 vCPUs (AMD EPYC).", "r²SCAN+SOC single point with density of states (10 atoms, 100 k-points, 800-point k-mesh for the density of states): 68 s on 16 vCPUs (AMD EPYC).", "Together these used 48 vCPU-minutes."]}}